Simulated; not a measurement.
{"formula": "SrIn2O4", "space_group": "Pnma", "property": "point defect", "of": {"defect": "La on Sr's site"}, "method": {"name": "r²SCAN supercell at one k-point, searched from several starting structures in PBEsol, corrected for its size, and set against HSE06's band edges, with the energies of the states that are stable or nearly so from a larger supercell of 168 atoms", "program": "VASP 6.6.1, with our DFT code for the band edges and the permittivity, and pydefect 0.10.1 for the correction", "known_error": "Twenty donors' levels were 0.15 eV from measured ones on average, but the seven deeper than 0.1 eV were 0.4 off and the worst 1.4; formation energies were 0.5 eV off for Schottky and Frenkel pairs, nearly all in halides, and a like calculation of neutral oxygen vacancies was 0.8 eV off; those tests had no larger supercell."}, "notes": ["Charges from +1 to −1 were calculated, in a supercell of 84 atoms whose images lie 9.8 Å apart. There, at one mean-value k-point, away from Γ, VASP relaxed 19 defect structures with PBEsol, and then, with r²SCAN, the best at each charge that the defect held. A relaxation stops, often at its first step in the second functional, once it is predicted to gain under 4 meV more in the first or 8 meV in the second, and that gain is counted. One that runs out of steps may have up to 50 meV left. The size correction (after Kumagai and Oba) uses a static permittivity of 12.5 to 14.5 by axis.", "The remaining notes are on the crystal's structure and ground state.", "The gap in r²SCAN is typically 20 to 30% too narrow, by our tests."], "caution": "Some of these results are doubtful; see the notes after them.", "values": {"host_band_gap_eV": 3.46, "stable_charges": [1, 0], "further_charges_may_be_stable": true, "transition_levels": [{"charges": "+1/0", "above_valence_band_eV": 3.44, "below_conduction_band_eV": 0.02, "kind": "shallow donor"}], "formation_energy_with_fermi_level_at_valence_band_top_eV": {"+1": -2.85, "0": 0.59}, "formation_energy_with_fermi_level_in_mid_gap_eV": -1.12, "growth_for_these_energies": {"favours_the_defect": "most", "chemical_potentials_from_elements_at_0_K_eV": {"La": -4.76, "Sr": -3.38}, "in_equilibrium_with": ["solid InO from Alexandria", "solid LaInO₃ from the Materials Project"]}}, "structure": {"cell": {"a": 9.85, "b": 3.276, "c": 11.531}, "sites": [["Sr", "4c", 0.2442, 0.25, 0.1526], ["In", "4c", 0.0695, 0.25, 0.3887], ["In", "4c", 0.0812, 0.25, 0.8939], ["O", "4c", 0.0805, 0.25, 0.5745], ["O", "4c", 0.2933, 0.25, 0.8334], ["O", "4c", 0.3792, 0.25, 0.5211], ["O", "4c", 0.4773, 0.25, 0.2828]], "relaxed_in": "r²SCAN", "starting_structure": "a measured one from the Crystallography Open Database"}, "ground_state": {"method": "r²SCAN", "program": "our DFT code", "energy_above_hull_meV_per_atom": 0, "magnetic_order": "none"}, "notes_on_the_results": {"notes": ["Aligned by the mean electrostatic potential, HSE06's valence-band top lies 0.72 eV below r²SCAN's, and its conduction-band bottom 0.15 eV above r²SCAN's, whose gap is 2.60 eV with the supercell's settings. Unless it is said below, a deep level stays put while those edges move, so its depth changes by that edge's shift.", "With r²SCAN, VASP also relaxed the states that are stable or nearly so in a larger supercell, of 168 atoms whose images lie 13.9 Å apart, and corrected them likewise. That changed their energies by −0.01 eV at +1. The results include those changes, while the structures and any other state's energy are the first cell's. Counting from the valence-band top, the first cell alone gave (+1/0) shallow, about 0.021 eV from the conduction-band bottom by a hydrogen-like model.", "The level (+1/0) is shallow: no deeper state of its electron was found by a search that began in PBEsol, and a hydrogen-like model with a calculated band mass of 0.27 free-electron masses binds it by roughly 0.021 eV.", "At a charge of +1, it has 8 O at 2.47 to 2.66 Å, where Sr had 8 O at 2.54 to 2.74 Å.", "Where La has a partly filled d or f shell, its levels are less sure, since r²SCAN misplaces such a shell. At a charge of −1 the extra electrons spread widely from each of the search's usual starting structures that settled in PBEsol, whose conduction band lies too low. So four distorted starting structures were relaxed again at a k-point where that band lies 1.25 eV higher. None gave a settled structure with those electrons localised in the gap. A DX centre isn't ruled out.", "O₂ is taken as no richer than at 1000 K and 1 bar, and all else is at 0 K. With the Fermi level less than 2.85 eV above the valence-band top its energy is below zero, so it would form until it had pushed the Fermi level back.", "Only the nearest neighbours are listed, so longer bonds may be left out. HSE06 often makes so wide a gap too narrow, by a few tenths of an eV or, in the widest, by over 2 eV, so levels may lie further from one edge or both than is given, and one just inside the true gap may be missed. The edges' error also passes into the formation energies of charged states, and of those with a shallow or localised carrier."]}, "run_times": {"this_property": ["Our DFT code, r²SCAN single point (28 atoms, 24 k-points): 14 s on 4 vCPUs (Intel Xeon 6975P-C).", "Our DFT code, HSE06 single point with band energies (28 atoms, 24 k-points, bands at 7 k-points): 2.5 min on 16 vCPUs (AMD EPYC).", "Our DFT code, r²SCAN single point with band energies (28 atoms, 81 k-points, bands at 4 k-points): 41 s on 4 vCPUs (Intel Xeon Platinum 8259CL).", "Our DFT code, r²SCAN DFPT Γ-point phonons, permittivity and Born charges with their ground state (28 atoms, 48 k-points, further k-points of its own for the field's response): 22 min on 4 vCPUs (Intel Xeon Platinum 8259CL).", "pydefect, finite-size charge corrections, 19 runs: 2 to 4 s each on 4 vCPUs (AMD EPYC), summing to 55 s.", "Its runs, timed or not, include those on the perfect crystal, and any on an element, but not those behind its hull of competing phases."]}}